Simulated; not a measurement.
{"formula": "Hf2ZnGe4", "space_group": "Cmcm", "property": "orbital make-up of the electronic states", "method": {"name": "r²SCAN, with Löwdin's projections of the states", "program": "our DFT code", "known_error": "In our tests on 61 crystals, our DFT code and VASP agreed within 0.05 eV on a centre and 1 point on a share nine times in ten, but another choice of orbitals often changes a share by 10 to 60% of itself, and typically moves a centre by 0.1 eV, or by 0.3 for an early metal's d and 0.7 for a metal's p."}, "notes": ["Our DFT code projects the states on free atoms' orbitals, made orthogonal by Löwdin's method, and our own script averages over energy, so counts and shares are approximate.", "A shell's centre is the mean energy of the middle 80% of its filled states, over all its element's atoms, and its marks are the means around their 10% and 90% points. Its count includes its share of the bonds, so a formally empty shell has one too.", "In our tests against measurement (in arXiv:1505.05245 and arXiv:2007.11150), r²SCAN put the d states of Zn and Cd 1.6 to 3.2 eV too high.", "Energies are from the Fermi level, and states are counted down to −17 eV. A shell may have gaps between its marks, so its centre is a mean and needn't be a level. Weight in a distant band can pull a mark far out, and the centre too.", "Densities of states are of both spins, and are converged to about 5%, except beside narrow peaks and in dips. Those at the Fermi level are averaged over about 0.1 eV, so beside a steep edge they take in its tail.", "The rest of the states lies in shells that aren't named, such as most elements' outer s, or in no orbital, as between the atoms. Most metals' empty p shells aren't projected on, so their neighbours' counts and shares take in part of that weight.", "These states are calculated without spin–orbit coupling, which would split Hf 5d."], "values": {"filled_shells": {"Hf 5d": {"electrons_per_atom": 3.3, "centre_eV": -3.32, "lower_mark_eV": -8.6, "upper_mark_eV": -1.1}, "Zn 3d": {"electrons_per_atom": 9.9, "centre_eV": -8.57, "lower_mark_eV": -9.1, "upper_mark_eV": -8.1}, "Ge 4s": {"electrons_per_atom": 1.4, "centre_eV": -9.35, "lower_mark_eV": -12.2, "upper_mark_eV": -4.4}, "Ge 4p": {"electrons_per_atom": 2.9, "centre_eV": -4.07, "lower_mark_eV": -8.9, "upper_mark_eV": -1.5}}, "states_at_the_fermi_level_per_eV_per_atom": 0.2, "mean_states_per_eV_per_atom_in_ranges_from_the_fermi_level": {"−1.5 to 0 eV": 0.22, "−0.3 to 0 eV": 0.11, "0 to 0.3 eV": 0.4, "0 to 1.5 eV": 0.43}, "shares_at_the_fermi_level_percent": {"Hf 5d": 44, "Ge 4p": 38, "Ge 4s": 10, "the rest": 7}, "states_at_the_fermi_level_per_eV_per_atom_of_its_element": {"Hf 5d": 0.31, "Zn 3d": 0.005, "Ge 4s": 0.035, "Ge 4p": 0.14}}, "structure": {"cell": {"a": 3.791, "b": 33.851, "c": 3.767}, "sites": [["Hf", "4c", 0, 0.0471, 0.25], ["Hf", "4c", 0, 0.3258, 0.25], ["Zn", "4c", 0, 0.7499, 0.25], ["Ge", "4c", 0, 0.1964, 0.25], ["Ge", "4c", 0, 0.4737, 0.25], ["Ge", "4c", 0, 0.6107, 0.25], ["Ge", "4c", 0, 0.8891, 0.25]], "relaxed_in": "r²SCAN", "starting_structure": "a guess, made by putting other elements into another crystal's structure, and relaxing or resizing it with learned potentials"}, "ground_state": {"method": "r²SCAN", "program": "our DFT code", "energy_above_hull_meV_per_atom": 4, "magnetic_order": "none"}, "notes_on_the_results": {"notes": ["Within 1.5 eV of the Fermi level the density of states, per eV and atom and averaged over about 0.1 eV, is highest (0.54) at +1.40 eV. Within 1.5 eV of the Fermi level it is lowest (0.10) at −0.20 eV."]}, "run_times": {"this_property": ["Our DFT code, r²SCAN single point with density of states (14 atoms, 10×10×10 k-mesh, 17×17×17 k-mesh for the density of states): 2.5 min on 16 vCPUs (AMD EPYC)."]}}